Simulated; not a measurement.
{"formula": "K3ReO4", "space_group": "I-42m", "property": "refractive index and optical absorption", "method": {"name": "r²SCAN by independent particles, moved to HSE06's gap, without excitons, local fields, phonons or spin–orbit coupling", "program": "dft", "known_error": "In our tests on 54 crystals with direct gaps over 1.2 eV, it missed the refractive index measured below the gap by 3% on average, while Abbe numbers were about a quarter too high, and absorption near the edge was often only half the measured."}, "notes": ["If p, d or f levels of Re form a band edge, spin–orbit coupling mixes them, which can brighten a weak or forbidden transition, though not one that parity forbids.", "The onsets share the error of HSE06's gap. In our tests on 25 oxides of early transition metals to which it gave 2 to 4 eV, HSE06 missed the measured gap, mostly an edge of absorption, by 0.4 eV on average, and was usually too wide.", "Coordinates of k are in the reciprocal axes of the conventional cell.", "The remaining notes are on the crystal's structure and ground state.", "The gap in r²SCAN is typically 20 to 30% too narrow, by our tests."], "structure": {"cell": {"a": 6.23, "c": 7.609}, "sites": [["K", "2a", 0, 0, 0], ["K", "4d", 0, 0.5, 0.25], ["Re", "2b", 0, 0, 0.5], ["O", "8i", 0.2008, 0.2008, 0.445]], "relaxed_in": "r²SCAN", "starting_structure": "a calculated one, made by putting other elements into a structure from the Materials Project or the Crystallography Open Database and relaxing it with the learned potential PET-OMat"}, "values": {"refractive_index_at_long_wavelengths": 1.84, "electronic_permittivity": 3.38, "refractive_index_at_589_nm": 1.89, "refractive_index_at_589_nm_by_polarisation": {"across c": 1.93, "along c": 1.8}, "birefringence_at_long_wavelengths": 0.125, "birefringence_at_589_nm": 0.133, "abbe_number": 21, "onset_of_direct_absorption_at_1_per_μm_eV": 3.47, "onset_above_band_gap_eV": 0.03, "onset_of_direct_absorption_at_10_per_μm_eV": 3.54, "direct_absorption_at_589_nm_per_μm": 0, "efficiency_of_an_ideal_solar_cell_0.5_μm_thick_by_direct_absorption_percent": 1.4}, "ground_state": {"method": "r²SCAN", "program": "dft", "energy_above_hull_meV_per_atom": 8, "magnetic_order": "none"}, "notes_on_the_results": {"notes": ["Every transition is moved up by 1.00 eV, which makes the least direct gap 3.47 eV, as in HSE06. The band gap in HSE06 is 3.44 eV, and without phonons nothing is absorbed between the two.", "The transition across r²SCAN's least direct gap, at the zone-boundary point k = (0.5, 0, 0.5), is weak: its Kane energy 2|p|²/m is 0.05 eV, as a mean over polarisations (0.07 across c and 0.02 along c). The first transition at that point whose mean Kane energy is 1 eV or more lies 2.07 eV higher. But absorption is strong just above that gap, so the transition across the least direct gap doesn't describe the edge.", "The polarisations' onsets lie close together: their spread, from where one reaches 1 per μm to where all do, is 0.03 eV.", "Up to 10 eV, the mean ε₂, smoothed by 0.1 eV, has 5 peaks, of which the lowest in energy and the most prominent are 1.1 at 3.6 eV, 4.0 at 6.0 eV, 10 at 6.8 eV and 2.9 at 8.7 eV."]}, "run_times": {"this_property": ["HSE06 single point with band energies (8 atoms, 75 k-points, bands at 5 k-points): 12 s on 16 vCPUs (AMD EPYC).", "r²SCAN single point with independent-particle optics (8 atoms, 5×5×5 k-mesh, 68 bands, k·p interpolation between the k-points): 32 s on 4 vCPUs (Intel Xeon).", "r²SCAN single point with independent-particle optics (8 atoms, 5×5×5 k-mesh, 1 k-point for the optics, 19 empty bands): 12 s on 4 vCPUs (Intel Xeon).", "Together these used 6.1 vCPU-minutes."]}}